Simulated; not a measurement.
{"reaction": "AlMe2(NEt2) → AlMe2(NHEt) + C2H4", "what": "Loss of an alkene from NEt2 in (diethylamido)dimethylaluminium, in the gas", "ligands": {"Me": "methyl", "NEt2": "diethylamido", "NHEt": "ethylamido"}, "about": "Each species is calculated as one uncharged molecule in vacuum, in its lowest form found, whatever its form in a real solid, liquid or vapour. Molecules are chosen to fill series, and some have never been made.", "series": ["Loss of an alkene from NEt2 in MMe2(NEt2), in the gas", "Loss of an alkene from X in AlMe2X, in the gas", "Loss of an alkene from NEt2 in Al(NEt2)Z2, in the gas"], "method": {"program": "The DFT code, in Gaussian basis sets, with all electrons and scalar relativity (X2C).", "structures": "Shapes, conformers and spins were searched with the learned potential OrbMol-v2. The lowest few of each spin were then relaxed in PBE0-D3(BJ), which also gave the harmonic vibrations. That used x2c-TZVPPall on C and H, and the energies' basis on other atoms.", "energies": "Single points on those structures, each with a search for lower electronic states, in x2c-TZVPPall (quadruple zeta from K on) with added diffuse functions, and with no counterpoise correction. Open shells are unrestricted, and so is a singlet where that lowers it. Each species has the spin that is lowest in ωB97M-V, which is the main method. ωB97M(2) is a double hybrid.", "CCSD(T)": "On restricted Hartree–Fock orbitals, in x2c-TZVPPall, plus MP2's change on going to x2c-QZVPPall with added diffuse functions. Hf to Hg instead have cc-pwCVTZ-PP and cc-pwCVQZ-PP, with core potentials. The valence is correlated, with any shells just under it, and the rest is frozen. It isn't extrapolated to a complete basis.", "thermal_terms": "An ideal gas at 1 bar, of rigid rotors with PBE0-D3(BJ)'s unscaled harmonic vibrations. The entropy of modes under about 100 cm⁻¹ is damped by Grimme's formula. Only one conformer counts, so entropies and free energies of floppy molecules are rough. All the methods share these terms, and the spin–orbit shift.", "charges_and_bond_orders": "Intrinsic charges and spin populations come from the DFT code's own form of intrinsic atomic orbitals, and bond orders are Wiberg–Mayer indices in similar orbitals.", "spin_orbit_coupling": "Only degenerate radicals' first-order lowering is counted, from their PBE0 orbitals, or for a free atom from the DFT code's built-in PBE atom."}, "check_against_measurements": "This kind of step is unchecked, as the check had no such case. On 16 measured enthalpies of reductive elimination (of H2, CH4, SiH4 or a halogen, mostly from groups 13 and 14), ωB97M-V is off by a mean of 11 kJ/mol (3.7%), and passes the marks that were set beforehand.", "check_of_the_search": "Of 139 random reactions that were searched again, with 2.5 times the effort and other random starts, 0 of 263 species and 2 of 32 saddles came out over 4 kJ/mol lower. The largest fall in a barrier was 41 kJ/mol (13%). The reaction enthalpies moved by a mean of 0.1 kJ/mol (0.04%). That leaves out 1 whose repeat hadn't ended.", "products_less_reactants": {"enthalpy_at_298_K_kJ_per_mol": {"ωB97M-V": 70.7, "PBE0-D3(BJ)": 84.1, "r²SCAN-D4": 74.8, "ωB97M(2)": 72.9, "CCSD(T)": 68.0}, "agreement": "The 5 values agree on its sign. They span 16 kJ/mol, or 23% of ωB97M-V's.", "its_parts_kJ_per_mol": {"ωB97M-V electronic energy": 81.2, "spin–orbit shift": 0.0, "PBE0-D3(BJ) zero-point energy": -13.7, "heating to 298 K": 3.2}, "PBE0-D3(BJ)_entropy_at_298_K_J_per_mol_K": 173, "ωB97M-V_Gibbs_energy_at_1_bar_kJ_per_mol": {"298 K": 19, "500 K": -17, "700 K": -53}, "D3(BJ)_dispersion's_part_of_PBE0's_value_kJ_per_mol": 13.7}, "barrier": {"path": "One step, in the reactant's spin, in which a hydrogen moves from the alkyl group's second carbon to the ligand's donor atom, whose bond to that group breaks. No other mechanism was searched, and one may be faster.", "search": "It's the lowest found in 32 tries with the learned potential OrbMol-v2, refined in PBE0-D3(BJ). Only the potential's own saddle, which lies close by, was followed downhill to both sides.", "check_against_measurements": "This kind of step is unchecked, as the check had no such case. A check on 9 measured activation energies (of β-hydride elimination from alkyls of B, Al and Ga, and of the decay of SiH4, Si2H6 and GeH4) missed its marks, as only 5 gave a saddle in PBE0. With ωB97M-V added for such saddles, 9 of the same cases give one, and ωB97M-V is off by a mean of 10 kJ/mol (6.3%), and most on Si2H6, whose saddle lies under its products. Its changes between like molecules are 83% off, and too few are clear for a verdict.", "from_the_separate_reactants_to_the_saddle_without_tunnelling": {"enthalpy_at_298_K_kJ_per_mol": {"ωB97M-V": 289.4, "PBE0-D3(BJ)": 280.2, "r²SCAN-D4": 276.9, "ωB97M(2)": 293.2, "CCSD(T)": 292.9}, "agreement": "The 5 values agree on its sign. They span 16 kJ/mol, or 6% of ωB97M-V's.", "its_parts_kJ_per_mol": {"ωB97M-V electronic energy": 308.4, "spin–orbit shift": 0.0, "PBE0-D3(BJ) zero-point energy": -18.6, "heating to 298 K": -0.4}, "PBE0-D3(BJ)_entropy_at_298_K_J_per_mol_K": 3, "ωB97M-V_Gibbs_energy_at_1_bar_kJ_per_mol": {"298 K": 288, "500 K": 287, "700 K": 286}, "D3(BJ)_dispersion's_part_of_PBE0's_value_kJ_per_mol": -2.9}, "saddle_in_PBE0-D3(BJ)": {"imaginary_wavenumber_cm⁻¹": 1197, "breaking": [{"bond": "C–H", "length_Å": 1.657, "order": 0.33}, {"bond": "N–C", "length_Å": 1.53, "order": 0.89}], "forming": [{"bond": "N–H", "length_Å": 1.172, "order": 0.53}], "moving_hydrogen's_intrinsic_charge_e": 0.27, "centre's_intrinsic_charge_e": 1.19, "atoms_Å": "Al 0.000 0.000 0.000; C 1.693 -0.733 -0.595; H 2.299 0.019 -1.105; H 1.566 -1.588 -1.263; H 2.277 -1.080 0.265; C -1.650 -1.003 0.268; H -1.530 -1.727 1.080; H -2.505 -0.371 0.516; H -1.907 -1.580 -0.625; C -0.976 1.863 2.725; C -1.008 2.415 1.317; N 0.032 1.805 0.487; C 0.178 2.444 -0.895; C 1.522 3.081 -0.772; H 0.002 2.027 3.182; H -1.185 0.790 2.737; H -1.726 2.352 3.348; H -1.990 2.252 0.863; H -0.828 3.497 1.327; H -0.647 3.141 -1.053; H 0.046 1.639 -1.665; H 1.601 4.079 -1.200; H 1.044 2.374 0.648; H 2.336 2.450 -1.137"}}, "rates": {"method": "Transition-state theory for this one path, with no tunnelling or recrossing. It's capped where the step or its reverse would outrun the collisions of hard spheres 5 Å across. It's the forward rate alone, in the high-pressure limit, so a small molecule at a reactor's pressure can be far slower, and a surface far faster. The rates aren't checked against measurements, and an error of 10 kJ/mol changes one 8-fold at 300 °C. The methods share their entropies, whose error can be tenfold too, and isn't in the spread.", "200 °C": {"log10_of_the_rate_per_s": {"ωB97M-V": -18.7, "PBE0-D3(BJ)": -17.7, "r²SCAN-D4": -17.3, "ωB97M(2)": -19.1, "CCSD(T)": -19.1}, "spread_across_methods_in_powers_of_ten": 1.8, "in_ωB97M-V": {"set_by": "the saddle", "ΔH_kJ_per_mol": 290, "log10_of_the_prefactor_of_exp(−ΔH/RT)_per_s": 13.2}}, "300 °C": {"log10_of_the_rate_per_s": {"ωB97M-V": -13.0, "PBE0-D3(BJ)": -12.2, "r²SCAN-D4": -11.9, "ωB97M(2)": -13.4, "CCSD(T)": -13.4}, "spread_across_methods_in_powers_of_ten": 1.5, "in_ωB97M-V": {"set_by": "the saddle", "ΔH_kJ_per_mol": 290, "log10_of_the_prefactor_of_exp(−ΔH/RT)_per_s": 13.4}}, "400 °C": {"log10_of_the_rate_per_s": {"ωB97M-V": -9.0, "PBE0-D3(BJ)": -8.3, "r²SCAN-D4": -8.1, "ωB97M(2)": -9.3, "CCSD(T)": -9.3}, "spread_across_methods_in_powers_of_ten": 1.3, "in_ωB97M-V": {"set_by": "the saddle", "ΔH_kJ_per_mol": 290, "log10_of_the_prefactor_of_exp(−ΔH/RT)_per_s": 13.4}}}, "species": [{"species": "AlMe2(NEt2)", "name": "(diethylamido)dimethylaluminium", "formula": "C6H16AlN", "spin": "singlet", "starts_relaxed": {"by the learned potential": 32, "by DFT, until clearly higher": 3}, "in_PBE0-D3(BJ)": {"bonds_to_the_centre": [{"ligand": "Me", "count": 2, "distances_Å": {"Al–C": 1.956}, "bond_order": 0.83, "relaxed_force_constant_N_per_m": 228, "ligand's_intrinsic_charge_e": -0.38}, {"ligand": "NEt2", "count": 1, "distances_Å": {"Al–N": 1.782}, "bond_order": 0.93, "relaxed_force_constant_N_per_m": 368, "ligand's_intrinsic_charge_e": -0.36}], "angles_degrees": {"C–Al–C": [125], "C–Al–N": [118]}, "centre's_charge_e": {"intrinsic": 1.13, "Bader": 2.33}, "dipole_moment_D": 0.31, "highest_filled_level_eV": -6.12, "orbital_gap_eV": 5.76, "zero_point_energy_kJ_per_mol": 551.7, "entropy_at_298_K_J_per_mol_K": 464, "strongest_harmonic_infrared_bands_[cm⁻¹,km/mol]": [[711, 105], [747, 129], [1216, 151], [3006, 91], [3121, 174]], "atoms_Å": "Al 0.000 0.000 0.000; C -1.043 -1.108 1.229; H -1.715 -1.789 0.698; H -1.650 -0.505 1.907; H -0.390 -1.732 1.848; C 0.197 1.941 0.147; H -0.196 2.322 1.093; H 1.243 2.251 0.074; H -0.340 2.456 -0.656; C 3.147 -0.262 -2.084; C 1.650 -0.104 -2.311; N 0.832 -0.816 -1.348; C 0.744 -2.245 -1.573; C -0.196 -2.635 -2.705; H 3.427 0.133 -1.105; H 3.452 -1.309 -2.122; H 3.716 0.276 -2.847; H 1.399 0.960 -2.266; H 1.404 -0.422 -3.332; H 0.399 -2.724 -0.651; H 1.739 -2.664 -1.768; H 0.106 -2.184 -3.652; H -0.209 -3.719 -2.845; H -1.214 -2.305 -2.487"}}, {"species": "AlMe2(NHEt)", "name": "(ethylamido)dimethylaluminium", "formula": "C4H12AlN", "spin": "singlet", "starts_relaxed": {"by the learned potential": 32, "by DFT, until clearly higher": 2}, "in_PBE0-D3(BJ)": {"bonds_to_the_centre": [{"ligand": "Me", "count": 2, "distances_Å": {"Al–C": 1.956}, "bond_order": 0.82, "relaxed_force_constant_N_per_m": 229, "ligand's_intrinsic_charge_e": -0.39}, {"ligand": "NHEt", "count": 1, "distances_Å": {"Al–N": 1.776}, "bond_order": 0.96, "relaxed_force_constant_N_per_m": 376, "ligand's_intrinsic_charge_e": -0.38}], "angles_degrees": {"C–Al–C": [124], "C–Al–N": [117, 118]}, "centre's_charge_e": {"intrinsic": 1.16, "Bader": 2.33}, "dipole_moment_D": 0.44, "highest_filled_level_eV": -6.57, "orbital_gap_eV": 6.18, "zero_point_energy_kJ_per_mol": 403.8, "entropy_at_298_K_J_per_mol_K": 418, "strongest_harmonic_infrared_bands_[cm⁻¹,km/mol]": [[713, 113], [774, 133], [1170, 116], [1220, 66], [3121, 68]], "atoms_Å": "Al 0.000 0.000 0.000; C -1.161 -1.484 -0.524; H -0.848 -2.431 -0.076; H -1.169 -1.621 -1.609; H -2.198 -1.308 -0.223; C 1.509 -0.159 1.230; H 1.188 -0.545 2.202; H 2.015 0.793 1.404; H 2.255 -0.864 0.850; C -0.845 2.424 -2.979; C -1.386 1.961 -1.637; N -0.350 1.597 -0.694; H -1.654 2.695 -3.661; H -0.248 1.637 -3.444; H -0.202 3.300 -2.856; H -2.034 2.744 -1.222; H -2.031 1.090 -1.790; H 0.234 2.387 -0.462"}}, {"species": "C2H4", "name": "ethylene", "formula": "C2H4", "smiles": "C=C", "spin": "singlet"}], "run_times": ["search over shapes, conformers and spins, with the learned potential OrbMol-v2, 3 runs (6 to 24 atoms): 14 to 209 s each on 4 vCPUs (AMD EPYC).", "PBE0-D3(BJ) relaxations and vibrations, in the DFT code, 2 runs (18 to 24 atoms): 101 to 151 s each on 8 vCPUs (AMD EPYC).", "single points in four functionals, with PBE0's charges and bond orders, in the DFT code, 3 runs (18 to 24 atoms): 57 to 127 s each on 8 vCPUs (AMD EPYC).", "PBE0-D3(BJ) relaxations and vibrations, in the DFT code (6 atoms): 10 s on 4 vCPUs (AMD EPYC).", "single points in four functionals, with PBE0's charges and bond orders, in the DFT code (6 atoms): 17 s on 4 vCPUs (AMD EPYC).", "CCSD(T) in a triple-zeta basis, and MP2 in a quadruple-zeta one, in the DFT code, 2 runs (24 atoms): 264 to 266 s each on 32 vCPUs (AMD EPYC).", "CCSD(T) in a triple-zeta basis, and MP2 in a quadruple-zeta one, in the DFT code (18 atoms): 112 s on 16 vCPUs (AMD EPYC).", "CCSD(T) in a triple-zeta basis, and MP2 in a quadruple-zeta one, in the DFT code (6 atoms): 5 s on 4 vCPUs (AMD EPYC).", "search for the saddle point, with the learned potential OrbMol-v2 (24 atoms): 738 s on 4 vCPUs (AMD EPYC).", "PBE0-D3(BJ) saddle search and vibrations, in the DFT code (24 atoms): 120 s on 8 vCPUs (AMD EPYC)."]}